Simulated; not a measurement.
{"series": "The resistance of grain boundaries in HfN (rock salt): symmetric tilt about [11-2]", "what_changes": "the tilt angle, which is 0° on (1-10). A member keeps its usual name, which may be another description of the same boundary.", "about": "These values are gathered from the members' own records, and the series may have further members that aren't given here. A pair of members is compared in the methods that have both. The methods disagree on it if two put it in opposite orders, each by more than any stated margin, and it's otherwise too close to tell if one is within that margin. Signs are counted likewise. A percentage is null where the mean size is within the margin. Agreement between methods doesn't show that they're right.", "quantities": [{"quantity": "the specific resistance at 300 K, in fΩ m²", "methods_and_checks": [{"for": ["Σ75 (7-51)[11-2] symmetric tilt boundary, at 23.1°", "Σ11 (113)[1-10] symmetric tilt boundary, at 63.0°", "Σ59 (7-13)[11-2] symmetric tilt boundary, at 85.1°", "Σ5 (210)[001] symmetric tilt boundary, at 101.5°", "Σ35 (513)[11-2] symmetric tilt boundary, at 122.9°", "Σ7 (321)[-111] symmetric tilt boundary, at 135.6°", "Σ3 (111)[1-10] symmetric tilt boundary, at 180.0°"], "about": "Landauer transmission from plane-wave DFT, in r²SCAN, PBEsol, LAK (the meta-GGA of Lebeda, Aschebrock and Kümmel) and PBEsol+SOC (with spin–orbit coupling), across one flat, ordered boundary that r²SCAN relaxed from potentials' proposals. The resistance leaves out the perfect crystals' ballistic one. We found no usable measurement of the resistance of a boundary or fault in such a compound. On elemental metals' clean boundaries this method missed its lab check, as in earlier studies, since real polycrystals resisted up to several times as much."}, {"for": ["Σ21 (4-21)[11-2] symmetric tilt boundary, at 44.4°", "Σ83 (735)[11-2] symmetric tilt boundary, at 143.8°"], "about": "Landauer transmission from plane-wave DFT, in r²SCAN, PBEsol and LAK (the meta-GGA of Lebeda, Aschebrock and Kümmel), across one flat, ordered boundary that r²SCAN relaxed from potentials' proposals. The resistance leaves out the perfect crystals' ballistic one. We found no usable measurement of the resistance of a boundary or fault in such a compound. On elemental metals' clean boundaries this method missed its lab check, as in earlier studies, since real polycrystals resisted up to several times as much."}], "members": [{"member": "Σ75 (7-51)[11-2] symmetric tilt boundary, at 23.1°", "note": "In the transmission's longer slab r²SCAN leaves a force of 0.19 eV/Å on a relaxed atom.", "r²SCAN": 1.3, "PBEsol": 1.21, "LAK": 1.35, "PBEsol+SOC": 1.23}, {"member": "Σ21 (4-21)[11-2] symmetric tilt boundary, at 44.4°", "note": "In the transmission's longer slab r²SCAN leaves a force of 0.23 eV/Å on a relaxed atom.", "r²SCAN": 1.7, "PBEsol": 1.63, "LAK": 1.71}, {"member": "Σ11 (113)[1-10] symmetric tilt boundary, at 63.0°", "note": "In the transmission's longer slab r²SCAN leaves a force of 0.27 eV/Å on a relaxed atom.", "r²SCAN": 5.1, "PBEsol": 4.48, "LAK": 5.44, "PBEsol+SOC": 4.52}, {"member": "Σ59 (7-13)[11-2] symmetric tilt boundary, at 85.1°", "note": "In the transmission's longer slab r²SCAN leaves a force of 0.22 eV/Å on a relaxed atom.", "r²SCAN": 1.79, "PBEsol": 1.63, "LAK": 1.87, "PBEsol+SOC": 1.65}, {"member": "Σ5 (210)[001] symmetric tilt boundary, at 101.5°", "note": "In the transmission's longer slab r²SCAN leaves a force of 0.18 eV/Å on a relaxed atom.", "r²SCAN": 1.05, "PBEsol": 0.898, "LAK": 1.13, "PBEsol+SOC": 0.925}, {"member": "Σ35 (513)[11-2] symmetric tilt boundary, at 122.9°", "note": "In the transmission's longer slab r²SCAN leaves a force of 0.18 eV/Å on a relaxed atom.", "r²SCAN": 0.991, "PBEsol": 0.955, "LAK": 1.01, "PBEsol+SOC": 0.98}, {"member": "Σ7 (321)[-111] symmetric tilt boundary, at 135.6°", "note": "In the transmission's longer slab r²SCAN leaves a force of 0.10 eV/Å on a relaxed atom.", "r²SCAN": 1.61, "PBEsol": 1.51, "LAK": 1.66, "PBEsol+SOC": 1.51}, {"member": "Σ83 (735)[11-2] symmetric tilt boundary, at 143.8°", "note": "In the transmission's longer slab r²SCAN leaves a force of 0.12 eV/Å on a relaxed atom.", "r²SCAN": 2.25, "PBEsol": 2.08, "LAK": 2.34}, {"member": "Σ3 (111)[1-10] symmetric tilt boundary, at 180.0°", "note": "In the transmission's longer slab r²SCAN leaves a force of 0.24 eV/Å on a relaxed atom.", "r²SCAN": 0.748, "PBEsol": 0.634, "LAK": 0.819, "PBEsol+SOC": 0.652}], "agreement": {"margin": 0.02, "all methods": {"on_each_member's_sign": {"agree": 9, "disagree": 0}, "on_each_pair's_order": {"agree": 34, "disagree": 1, "too_close_to_tell": 1}}, "PBEsol against r²SCAN": {"on_each_member's_sign": {"agree": 9, "disagree": 0}, "on_each_pair's_order": {"agree": 34, "disagree": 1, "too_close_to_tell": 1}, "mean_difference": -0.168, "mean_absolute_difference_as_percent_of_the_mean_size": 9.1, "mean_absolute_difference_in_changes_between_members_as_percent_of_their_mean_size": 12.3}, "LAK against r²SCAN": {"on_each_member's_sign": {"agree": 9, "disagree": 0}, "on_each_pair's_order": {"agree": 36, "disagree": 0}, "mean_difference": 0.0878, "mean_absolute_difference_as_percent_of_the_mean_size": 4.8, "mean_absolute_difference_in_changes_between_members_as_percent_of_their_mean_size": 7.0}, "PBEsol+SOC against r²SCAN": {"on_each_member's_sign": {"agree": 7, "disagree": 0}, "on_each_pair's_order": {"agree": 20, "disagree": 1}, "mean_difference": -0.16, "mean_absolute_difference_as_percent_of_the_mean_size": 8.9, "mean_absolute_difference_in_changes_between_members_as_percent_of_their_mean_size": 12.3}}}]}